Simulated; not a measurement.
{"formula": "ZrAg2Au", "space_group": "I-4m2", "property": "Mössbauer parameters", "of": {"nucleus": "197Au"}, "method": {"name": "r²SCAN", "program": "dft", "known_error": "Those of linear gold(I) were 11 to 38% too small, and those of square-planar gold(III) up to 1.9 mm/s off, most of all where the measured one is near zero."}, "notes": ["Spin–orbit coupling is left out, which can move the gradients at and beside Au. In our tests it moved some heavy elements' by next to nothing, and Bi's in Bi₂Se₃ by over half.", "The line was fitted to shifts from −1.47 to +2.45 mm/s, so one outside that range may be further off."], "values": {"sites": {"Au": {"isomer_shift_mm_per_s": null, "quadrupole_splitting_mm_per_s": -1.08, "Vzz_1e21_V_per_m2": -10.2, "asymmetry": 0, "Vzz_axis": "along c"}}}, "structure": {"cell": {"a": 4.434, "c": 7.458}, "sites": [["Zr", "2a", 0, 0, 0], ["Ag", "2b", 0, 0, 0.5], ["Ag", "2c", 0, 0.5, 0.25], ["Au", "2d", 0, 0.5, 0.75]], "relaxed_in": "r²SCAN", "starting_structure": "a calculated one from the Alexandria database"}, "ground_state": {"method": "r²SCAN", "program": "dft", "energy_above_hull_meV_per_atom": 82, "magnetic_order": "none"}, "notes_on_the_results": {"notes": ["The parameters are for atoms at rest. Velocities are for the γ ray of 77.3 keV. The splitting has the sign of eQVzz, for the ground level's tabulated quadrupole moment Q of +547 mb (Stone, IAEA, INDC(NDS)-0833, 2021).", "At Au the isomer shift comes out as +4.85 mm/s.", "By Löwdin's projections in the DFT code, Au's d orbitals hold 9.59 electrons, and dxy + dx²−y² − (dxz + dyz)/2 − dz² is +0.01, with z along the axis of Vzz. These counts move charge from anions to cations, so they compare only between sites with like neighbours, and to about 0.03 electron. A positive imbalance makes Vzz more positive, but uneven p orbitals, which aren't counted, often outweigh it.", "The isomer shift is against a source in Pt, from the density at the nucleus by a straight line that is fitted to the measured shifts of 12 sites. It misses those by nearly a fifth of their range, so the shift isn't given as a value."]}, "run_times": {"this_property": ["r²SCAN single point with electric field gradients (4 atoms, 25×25×25 k-mesh): 80 s on 4 vCPUs (Intel Xeon).", "r²SCAN single point with electric field gradients on a coarser k-mesh as a check (4 atoms, 5,488 k-points): 82 s on 4 vCPUs (Intel Xeon).", "r²SCAN single point (4 atoms, 15×15×15 k-mesh): 21 s on 4 vCPUs (AMD EPYC).", "Together these used 12 vCPU-minutes."]}}